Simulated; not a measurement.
{"formula": "V5Se4", "space_group": "C2/m", "property": "vacancy", "of": {"defect": "V vacancy", "site": ["V", "4i", 0.4053, 0, 0.0727], "charge": 0}, "method": {"name": "r²SCAN supercell, relaxed in a fixed cell", "program": "dft", "known_error": "In 25 pure metals the vacancy's energy was 0.3 eV from the measured one on average and up to 1.1 eV off; no alloy or metallic compound was checked, and of magnetic compounds only two oxides, whose O vacancies were 0.3 and 0.9 eV too high."}, "notes": ["It is in an antiferromagnetic supercell of 54 atoms that repeats every 9.8 Å.", "An element's sites are numbered in the order in which the structure lists them.", "The remaining notes are on the crystal's structure and ground state.", "r²SCAN can give a metal moments that are too large, or that the real one lacks, and can choose the wrong order.", "r²SCAN's large moments on V made several metals' volumes over 5% too large in our tests."], "caution": "Some of these results are doubtful; see the notes after them.", "values": {"formation_energy_with_its_atom_put_in_its_element_eV": 0.51, "the_same_with_no_atom_moved_eV": 0.69, "element_as": "bcc V (space group Im-3m)", "change_of_net_moment_muB": 2.7}, "structure": {"cell": {"a": 12.832, "b": 3.817, "c": 9.035, "beta": 131.63}, "sites": [["V", "2a", 0, 0, 0], ["V", "4i", 0.3078, 0, 0.6912], ["V", "4i", 0.4053, 0, 0.0727], ["Se", "4i", 0.0652, 0, 0.339], ["Se", "4i", 0.2628, 0, 0.1903]], "relaxed_in": "r²SCAN", "starting_structure": "a calculated one from the Materials Project"}, "ground_state": {"method": "r²SCAN", "program": "dft", "energy_above_hull_meV_per_atom": 63, "magnetic_order": "antiferromagnetic"}, "notes_on_the_results": {"notes": ["Of the sites that DFT relaxed, the cheapest is V3.", "Relaxing moves the nearest atoms: 4 V by between 0.08 Å inwards and 0.03 Å outwards; 5 Se by 0.01 Å outwards on average.", "The defect shifts the Fermi level of so small a cell, so the energy can lie 0.5 eV above a lone defect's.", "A learned potential (PET-OMat) gave DFT its first guesses, and found no other low minimum by pushing the atoms around this vacancy. Also relaxed: V2, 0.02 eV higher (its largest move is V's 0.08 Å); V1, 0.31 eV higher (its largest move is Se's 0.07 Å).", "The crystal lies above a mixture that has elemental V, so V's chemical potential in it may be above the element's, which would raise the energy by as much.", "The remaining notes are on the crystal's structure and ground state.", "The crystal's relaxation began in space group I4/m with 9 atoms in the primitive cell, and didn't keep that symmetry.", "The ground state's bands, in r²SCAN, touch or overlap only slightly, and that functional can close a real gap."]}, "run_times": {"this_property": ["The learned potential PET-OMat, relaxations of a supercell with a vacancy (53 atoms, 3 defect positions): 45 s on 16 vCPUs (Intel Xeon).", "r²SCAN relaxation in a fixed cell, 4 runs (18 k-points, spin-polarised): from 93 s (53 atoms, 6 steps) to 3.0 min (53 atoms, 5 steps) on 16 vCPUs (AMD EPYC), summing to 8.8 min.", "r²SCAN single point, 7 runs (spin-polarised): from 10 s (18 atoms, 54 k-points) to 9.6 min (53 atoms, 150 k-points) on 16 vCPUs (AMD EPYC), summing to 23 min.", "Together these used 8.8 vCPU-hours.", "Its runs, timed or not, include those on the perfect crystal, but not any shared ones behind its element's energy."]}}